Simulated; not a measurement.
{"formula": "La4AsTe2S", "space_group": "P2/m", "property": "Bader charges", "method": {"name": "r²SCAN+rVV10, with Bader's analysis of the density", "program": "our DFT code", "known_error": "In our tests on over 100 crystals, our DFT code's and VASP's mean charges of an element differed by 0.01 e in the median, and by about 0.3 e at most, in perchlorates, where our DFT code's match a calculation with all the electrons."}, "notes": ["A Bader charge is not an oxidation state: in a salt it's usually smaller, and in an alloy it also counts how the atoms share the space.", "Our own script averages the atoms' charges, and gives any maximum of the density on a bond between two like atoms of a non-metal or metalloid to those atoms.", "Electrons between the atoms, as in an electride, count as an atom's unless the density has a maximum there.", "The values leave out spin–orbit coupling."], "structure": {"cell": {"a": 7.556, "b": 4.362, "c": 7.802, "beta": 108.8}, "sites": [["La", "2m", 0.2647, 0, 0.7842], ["La", "2n", 0.243, 0.5, 0.2193], ["As", "1a", 0, 0, 0], ["Te", "1f", 0, 0.5, 0.5], ["Te", "1g", 0.5, 0, 0.5], ["S", "1e", 0.5, 0.5, 0]], "relaxed_in": "r²SCAN+rVV10", "starting_structure": "a calculated one from the Alexandria database"}, "values": {"mean_charges_e": {"La": 1.55, "As": -1.86, "Te": -1.36, "S": -1.6}, "mean_basin_volumes_Å3": {"La": 23.9, "As": 34.6, "Te": 41.9, "S": 29.6}}, "ground_state": {"method": "r²SCAN+rVV10", "program": "our DFT code", "energy_above_hull_meV_per_atom": 7, "magnetic_order": "none"}, "run_times": {"this_property": ["Our DFT code, r²SCAN+rVV10 single point with Bader charges (8 atoms, 384 k-points): 20 s on 16 vCPUs (AMD EPYC)."]}}